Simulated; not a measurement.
{"material": "amorphous In₁₆Te₈₄", "family": "selector and phase-change alloys", "design": {"base": "Te", "second": "In", "second_percent": 16, "third": null, "third_percent": 0, "fourth": null, "fourth_percent": 0}, "nominal_atomic_percent": {"In": 16.0, "Te": 84.0}, "method": "One cell of this glass, which learned potentials quenched from the melt and DFT then relaxed. One cell's values scatter about the glass's. The melts were cooled under a load, which was chosen to bring six trial glasses near their measured densities. So fast a quench leaves more disorder than a real glass has, and the composition may really crystallise or unmix. VASP then calculated the cells in r²SCAN+rVV10 at one k-point, without spin. A cell counts as relaxed if no force is over 0.15 eV/Å. A learned potential proposes how the ions follow a strain or a field, and directions in which it slides are pinned. That can leave one cell's modulus a fifth too high. The moduli are Voigt's averages, an upper bound. Neighbours are counted within 0.4 Å of the sum of their covalent radii but not across four-membered rings, and their means are over the atoms. The mean bond length averages each kind of bond's median. The formation energy is from the elements' crystals and molecules, whose runs had their own cutoff and k-meshes, with no correction. The electrons' responses are plain r²SCAN's. The spectrum is of independent electrons on a finer mesh, with the empty bands raised by HSE06's shift. Tauc's line is fitted where α is 100,000 to 400,000 per cm. The index is at 1550 nm, from that spectrum alone. The index leaves out the defects' absorption, below the Tauc gap or under 0.25 eV in r²SCAN. A nearly gapless cell's index can be a fifth from the others'.", "check_against_measurements": {"summary": "Against measurements on chalcogenide films and glasses, this method's mean error, and its root-mean-square error in a change, were: density 3% low and 4% (32 cases, and 1 with no value); Young's modulus 14% low and 20% (32 cases); index 7% high and 11% (18 cases); dielectric constant κ 4% high and 24% (8 cases, and 2 with no value); Tauc gap 22% low and 29% (27 cases). Over amorphous materials of all sorts, they were 1% high and 2% for 50 bond lengths, and 1% high and 13% for 53 coordination numbers. Between like materials the Tauc gap did no better than predicting no change. There were too few cases to judge dielectric constant κ. No formation energy or thermal conductivity was compared.", "properties": {"density": {"bar": "met", "least_change_taken_as_resolved": "10%"}, "Young's modulus": {"bar": "missed, with an error in a change of 20%, against a bar of 13% and 44% for predicting no change", "least_change_taken_as_resolved": "22%"}, "refractive index": {"bar": "missed, with an error in a change of 11%, against a bar of 3.5% and 22% for predicting no change", "least_change_taken_as_resolved": "13%"}, "mean bond length": {"bar": "missed, with an error in a change of 2.7% among films, against a bar of 2% and 22% for predicting no change", "least_change_taken_as_resolved": "4%"}, "mean coordination number": {"bar": "missed, with an error in a change of 13% (15% among films), against a bar of 10% and 69% for predicting no change", "least_change_taken_as_resolved": "17%"}}, "failed": {"Tauc gap, between like materials": "an error in a change of 29%, against a bar of 9% and 24% for predicting no change"}}, "atoms_in_the_cell": {"In": 16, "Te": 84}, "density_g_per_cm3": 5.735, "youngs_modulus_gpa": 17.509, "mean_coordination": 2.68, "mean_bond_length_angstrom": 2.86, "formation_energy_ev_per_atom": -0.047, "bulk_modulus_gpa": 16.78, "shear_modulus_gpa": 6.602, "failures": [], "structure_from_the_learned_potential": {"cubic_cell_side_angstrom": 15.142, "positions_angstrom": {"In": [[2.244, 12.895, 6.407], [6.131, 9.872, 11.663], [2.884, 9.635, 13.651], [12.068, 8.204, 10.821], [8.833, 1.02, 0.644], [4.753, 1.094, 7.945], [5.529, 14.036, 4.699], [7.929, 6.351, 9.874], [10.594, 12.441, 10.789], [3.449, 0.509, 14.281], [13.079, 13.541, 7.044], [7.238, 7.04, 13.786], [8.856, 6.883, 5.519], [13.678, 4.457, 12.523], [7.618, 8.88, 2.643], [4.386, 5.763, 6.428]], "Te": [[13.098, 7.55, 7.078], [7.789, 14.368, 13.832], [4.734, 7.773, 15.06], [10.014, 4.312, 6.297], [6.41, 13.555, 7.344], [7.476, 6.118, 3.131], [14.218, 11.242, 12.711], [10.88, 3.629, 3.779], [14.8, 8.48, 4.098], [14.776, 15.028, 0.155], [11.348, 10.048, 4.292], [14.339, 12.127, 3.645], [13.447, 1.646, 12.265], [15.09, 14.855, 3.825], [8.941, 0.144, 7.422], [3.527, 12.811, 10.296], [9.005, 0.21, 3.424], [5.399, 9.826, 5.321], [4.525, 5.603, 3.623], [13.506, 0.874, 5.858], [4.754, 1.592, 5.053], [11.549, 7.313, 4.388], [10.425, 5.033, 9.72], [1.425, 2.33, 0.059], [8.583, 8.478, 11.727], [2.396, 7.674, 7.14], [13.658, 4.383, 4.048], [11.577, 1.491, 8.552], [14.237, 1.959, 9.61], [11.573, 10.385, 12.593], [12.977, 13.75, 9.847], [11.121, 13.547, 3.604], [5.722, 0.497, 10.668], [5.376, 10.577, 2.611], [9.225, 8.783, 0.387], [4.397, 7.91, 10.679], [7.409, 12.91, 3.007], [1.888, 11.677, 0.238], [6.756, 7.206, 7.472], [8.281, 4.751, 15.014], [5.58, 11.012, 14.191], [12.955, 8.84, 0.643], [11.88, 6.195, 0.456], [14.025, 4.684, 6.753], [8.637, 9.901, 5.113], [12.92, 1.16, 1.845], [11.21, 5.971, 12.479], [5.292, 14.686, 0.951], [3.314, 3.764, 8.22], [10.442, 12.908, 6.33], [1.776, 13.596, 13.311], [1.413, 1.646, 11.894], [2.079, 5.473, 12.639], [6.998, 12.265, 10.603], [0.328, 8.171, 1.402], [9.915, 2.432, 10.956], [6.289, 2.102, 1.378], [14.798, 4.979, 9.934], [14.22, 4.799, 0.134], [7.339, 2.547, 8.118], [8.57, 11.51, 14.74], [14.622, 11.447, 9.942], [7.093, 3.153, 5.432], [4.344, 11.471, 7.775], [3.056, 13.156, 3.808], [13.67, 12.241, 0.692], [2.417, 10.322, 10.857], [11.005, 13.09, 0.454], [4.26, 2.248, 12.181], [14.63, 7.863, 9.685], [0.699, 7.818, 13.138], [2.019, 2.33, 2.832], [2.34, 9.087, 4.812], [10.734, 8.663, 8.338], [3.547, 5.232, 14.981], [14.935, 11.476, 6.636], [2.07, 15.031, 8.269], [10.162, 14.74, 12.346], [5.816, 5.541, 11.499], [1.113, 2.419, 6.875], [7.793, 3.09, 12.847], [1.678, 4.953, 3.453], [11.162, 2.407, 0.027], [8.979, 11.175, 8.933]]}}, "structure_relaxed_by_dft": {"cubic_cell_side_angstrom": 15.376, "positions_angstrom": {"In": [[2.287, 13.103, 6.64], [6.3, 10.032, 11.778], [2.747, 9.715, 13.864], [12.289, 8.272, 10.92], [8.805, 1.224, 0.082], [4.812, 1.081, 8.156], [5.744, 14.29, 4.876], [7.99, 6.376, 10.04], [10.618, 12.476, 10.97], [3.432, 0.474, 14.417], [13.237, 13.576, 7.068], [6.872, 6.764, 13.69], [9.054, 7.051, 5.504], [13.836, 4.588, 12.67], [7.923, 9.111, 2.678], [4.658, 5.704, 6.681]], "Te": [[13.367, 7.703, 7.023], [7.893, 14.462, 13.845], [4.803, 8.054, 15.262], [10.148, 4.603, 6.484], [6.624, 13.857, 7.508], [7.543, 6.36, 3.171], [14.382, 11.213, 12.771], [11.034, 3.511, 4.187], [0.245, 7.856, 4.087], [14.884, 0.011, 0.149], [11.664, 10.243, 4.544], [14.572, 12.489, 3.632], [13.671, 1.728, 12.398], [0.21, 15.018, 4.066], [8.944, 0.342, 7.198], [3.623, 13.011, 10.604], [8.78, 0.677, 3.038], [5.691, 10.058, 5.476], [4.408, 5.685, 3.782], [13.807, 0.76, 5.969], [4.717, 1.586, 5.183], [12.034, 7.536, 4.353], [10.487, 4.897, 9.965], [1.396, 2.38, 15.212], [8.595, 8.396, 12.034], [2.74, 7.866, 7.218], [13.75, 4.395, 4.264], [11.679, 1.368, 8.754], [14.253, 2.078, 9.678], [11.712, 10.401, 12.741], [12.944, 13.859, 9.88], [11.469, 14.852, 3.795], [5.676, 0.302, 10.807], [5.703, 10.872, 2.803], [9.55, 9.026, 0.456], [4.302, 8.222, 10.954], [7.6, 13.366, 3.002], [2.134, 11.907, 0.177], [6.94, 7.309, 7.587], [8.316, 5.026, 15.33], [5.933, 11.15, 14.413], [13.476, 9.157, 0.772], [12.106, 6.667, 0.311], [14.097, 4.862, 6.971], [8.88, 10.003, 5.257], [13.073, 1.527, 1.778], [11.315, 6.04, 12.536], [5.272, 14.734, 0.809], [3.333, 3.73, 8.387], [10.615, 13.243, 6.02], [1.619, 13.81, 13.552], [1.247, 1.754, 12.049], [2.14, 5.607, 12.999], [7.442, 12.338, 10.665], [0.546, 8.07, 1.277], [10.064, 2.286, 11.177], [6.299, 1.835, 1.524], [15.015, 5.199, 10.119], [14.272, 4.998, 0.066], [7.409, 2.566, 8.16], [8.651, 11.565, 14.873], [14.565, 11.476, 10.031], [6.757, 3.467, 5.601], [4.413, 11.806, 8.093], [3.244, 13.348, 4.036], [13.523, 12.799, 0.869], [2.389, 10.538, 11.147], [10.918, 13.138, 1.601], [4.283, 2.154, 12.288], [14.89, 8.04, 9.843], [0.611, 7.885, 13.384], [2.336, 2.334, 2.602], [2.841, 8.803, 4.661], [10.945, 8.509, 8.412], [3.448, 5.567, 0.06], [15.241, 11.618, 6.628], [2.041, 15.338, 8.441], [10.426, 14.767, 12.686], [5.675, 5.524, 11.401], [1.228, 2.266, 6.969], [8.057, 3.169, 13.228], [1.771, 4.642, 3.949], [11.296, 2.553, 15.321], [9.295, 11.079, 8.897]]}}, "run_times": ["melt and quench on a learned NEP in LAMMPS, and an anneal on PET-MAD-S 1.6, 6 runs (100 atoms): 605 to 1,158 s each on 4 vCPUs (AMD EPYC, Intel Xeon).", "r²SCAN+rVV10 relaxation in VASP, 6 runs (100 atoms): 701 to 3,094 s each on 16 vCPUs (AMD EPYC, Intel Xeon).", "r²SCAN response to a field in VASP, with no result, 2 runs: 88 to 7,879 s each on 16 vCPUs (Intel Xeon).", "r²SCAN+rVV10 elastic constants in VASP, with no result: 276 s on 16 vCPUs (Intel Xeon).", "HSE06 levels in VASP, 4 runs (100 atoms): 182 to 195 s each on 16 vCPUs (Intel Xeon).", "r²SCAN optical spectrum in VASP, 4 runs (100 atoms): 413 to 825 s each on 16 vCPUs (AMD EPYC, Intel Xeon).", "r²SCAN response to a field in VASP, 2 runs (100 atoms): 3,709 to 6,808 s each on 16 vCPUs (AMD EPYC, Intel Xeon).", "r²SCAN+rVV10 elastic constants in VASP, 5 runs (100 atoms): 915 to 2,655 s each on 16 vCPUs (AMD EPYC, Intel Xeon)."]}